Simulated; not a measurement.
{"formula": "Mg2Ti3O8", "space_group": "P6_3mc", "property": "point defect", "of": {"defect": "Al on Ti's site"}, "method": {"name": "r²SCAN supercell at one k-point, searched from several starting structures in PBEsol, relaxed in VASP, given its energies by single points in our DFT code, corrected for its size, and set against HSE06's band edges", "program": "VASP 6.6.1 for the supercells' structures, with our DFT code for their energies, our DFT code for the band edges and the permittivity, and pydefect 0.10.1 for the correction", "known_error": "Twenty-four acceptors' levels were 0.26 eV from measured ones on average, and mostly too deep; formation energies were 0.5 eV off for Schottky and Frenkel pairs, nearly all in halides, and a like calculation of neutral oxygen vacancies was 0.8 eV off. All those tests but the oxygen vacancies' had VASP's energies for the supercells, and not our DFT code's. The cells weren't relaxed again in our DFT code, which would usually change the energies only slightly. A capture's relaxation and emission peak are more sensitive to that."}, "notes": ["Charges from +1 to −1 were calculated, in a supercell of 78 atoms whose images lie 10.2 Å apart. There, at one mean-value k-point, away from Γ, VASP relaxed ten defect structures with PBEsol, and then, with r²SCAN, the best at each charge that the defect held. A relaxation stops, often at its first step in the second functional, once it is predicted to gain under 4 meV more in the first or 8 meV in the second, and that gain is counted. One that runs out of steps may have up to 50 meV left. The size correction (after Kumagai and Oba) uses a static permittivity of 8 to 83 by axis.", "Each charge's spin was chosen at a k-point that splits degenerate levels, and in PBEsol unless another came close there, so a higher one may be the true one. Only the nearest neighbours are listed, so longer bonds may be left out. In such a compound of Ti, HSE06's gap may be too wide as well as too narrow, and the levels' depths err with it. The edges' error also passes into the formation energies of charged states, and of those with a shallow or localised carrier.", "The remaining notes are on the crystal's structure and ground state.", "In a wide-gap oxide of Ti, V, Nb, Ta, Mo or W, the gap in r²SCAN is typically 0 to 15% below the measured edge of absorption, by our tests."], "caution": "Some of these results are doubtful; see the notes after them.", "structure": {"cell": {"a": 5.915, "c": 9.341}, "sites": [["Mg", "2b", "1/3", "2/3", 0], ["Mg", "2b", "1/3", "2/3", 0.3931], ["Ti", "6c", 0.1628, 0.8372, 0.6726], ["O", "2a", 0, 0, 0.0649], ["O", "2b", "1/3", "2/3", 0.7856], ["O", "6c", 0.1634, 0.8366, 0.2713], ["O", "6c", 0.4811, 0.5189, 0.5503]], "relaxed_in": "r²SCAN", "starting_structure": "a calculated one from the Materials Project"}, "values": {"host_band_gap_eV": 4.39, "stable_charges": [0, -1], "further_charges_may_be_stable": true, "transition_levels": [{"charges": "0/-1", "above_valence_band_eV": 1.27, "below_conduction_band_eV": 3.12}], "formation_energy_with_fermi_level_at_valence_band_top_eV": {"0": 1.77, "-1": 3.04}, "formation_energy_with_fermi_level_in_mid_gap_eV": 0.84, "growth_for_these_energies": {"favours_the_defect": "most", "chemical_potentials_from_elements_at_0_K_eV": {"Al": -6.64, "Ti": -7.79}, "in_equilibrium_with": ["the phases into which the crystal would decompose, in its place", "O₂ gas at 1000 K and 1 bar", "solid MgTi₂O₅ from the Materials Project", "solid MgAl₂O₄ from the Materials Project"]}, "unpaired_electrons": {"0": 1, "-1": 0}, "capture_of_a_carrier": {"charge_before": 0, "captures": "electron", "zero_phonon_line_eV": 3.12, "relaxation_energy_eV": 1.51, "mean_phonon_energy_meV": 59, "huang_rhys_factor": 25.4, "classical_barrier_to_nonradiative_capture_eV": 0.43, "emission_peak_if_radiative_eV": 1.61, "emission_width_at_300_K_eV": 0.78}}, "ground_state": {"method": "r²SCAN", "program": "our DFT code", "energy_above_hull_meV_per_atom": 48, "magnetic_order": "none"}, "notes_on_the_results": {"notes": ["Aligned by the mean electrostatic potential, HSE06's valence-band top lies 0.69 eV below r²SCAN's, and its conduction-band bottom 0.55 eV above r²SCAN's, whose gap is 3.15 eV with the supercell's settings. Unless it is said below, a deep level stays put while those edges move, so its depth changes by that edge's shift.", "The formation energies and levels are from single points in our DFT code with r²SCAN, at the same k-point, on the structures that VASP relaxed: the perfect cell's and the defect's at charges of +1, 0 and −1. The elements' energies are our DFT code's too, as the chemical potentials are. The structures, the spins, the orbitals that decide which states count and the relaxation that follows a capture are VASP's. So are r²SCAN's own gap and band edges above, and the energy by which the perfect crystal traps a carrier, which therefore compares only roughly with the energies here.", "At a charge of −1, it has 6 O at 1.92 to 1.97 Å, where Ti had 6 O at 1.91 to 2.04 Å. At a charge of 0, with one unpaired electron and 64% of the atoms' spin on one O, it has 6 O at 1.87 to 1.97 Å, where Ti had 6 O at 1.91 to 2.04 Å. At a charge of +1, with two unpaired electrons and 68% of the atoms' spin on two O, it has 6 O at 1.84 to 1.97 Å, where Ti had 6 O at 1.91 to 2.04 Å.", "These energies put the crystal 48 meV per atom above its competing phases of other formulas, so it is taken as level with them, which narrows the chemical potentials' range or fixes them.", "At a charge of 0 the defect can capture an electron from the conduction-band bottom, which frees 3.12 eV. The atoms then move, by 2.6 amu^½ Å in mass-weighted distance, and give 1.51 eV to phonons, so the emission peaks at 1.61 eV. Of that relaxation, 0.45 eV is the correction for the cell's size, mostly for the ions' polarisation beyond it. The motion and its forces are only those within the cell. By the forces that set off that motion, the phonons' mean energy is 59 meV, and so the Huang–Rhys factor is 25. That makes the band 0.70 eV wide at half its height in the cold, and 0.78 eV at 300 K. The two states' parabolas cross 0.43 eV up, which is the classical barrier to capture without light. Any error in HSE06's gap passes into these energies. Stiff modes rule the phonons' mean energy, so the Huang–Rhys factor is a lower bound. The electron is taken from its band's edge, though by this method it first traps itself in this crystal, by 0.52 eV, which would lower the zero-phonon line by as much. In our tests in GaN, this method's emission peaks were 0.15 to 0.9 eV too low.", "At a charge of +1, but for the move of the valence-band top to HSE06's, holes are bound hardly more deeply than in the perfect crystal, if at all, and may lie on the host. So that charge isn't counted. Whether a charge more positive than 0 is stable isn't known, since that turns on an energy that this method can't give.", "These numbers aren't settled, and are only for information. With the Fermi level at the valence-band top, the formation energy came out at 0.79 eV at a charge of +1. Counted from the valence-band top, the runs put the level (+1/0) at 0.98 eV.", "O₂ is taken as no richer than at 1000 K and 1 bar, and all else is at 0 K. With the Fermi level less than 1.35 eV below the conduction-band bottom its energy is below zero, so it would form until it had pushed the Fermi level back.", "The remaining notes are on the crystal's structure and ground state.", "Learned potentials relaxed some other structures of this formula and put them higher, and DFT didn't calculate them, so one may still be lower."]}, "run_times": {"this_property": ["Our DFT code, r²SCAN single point (26 atoms, 48 k-points): 7 s on 4 vCPUs (Intel Xeon 6975P-C).", "Our DFT code, HSE06 single point with band energies (26 atoms, 32 k-points, bands at 1 k-point): 62 s on 16 vCPUs (AMD EPYC).", "Our DFT code, r²SCAN single point with band energies (26 atoms, 75 k-points, bands at 4 k-points): 15 s on 4 vCPUs (Intel Xeon 6975P-C).", "Our DFT code, r²SCAN DFPT Γ-point phonons, permittivity and Born charges with their ground state (26 atoms, 48 k-points, further k-points of its own for the field's response): 72 s on 16 vCPUs (AMD EPYC).", "pydefect, finite-size charge corrections, 12 runs: 2 to 3 s each on 4 vCPUs (Intel Xeon), summing to 25 s.", "Our DFT code, r²SCAN single point, 4 runs (78 atoms, 1 k-point): from 35 s (charged cell) to 2.9 min (spin-polarised, charged cell) on 4 vCPUs (Intel Xeon), summing to 6.4 min.", "Its runs, timed or not, include those on the perfect crystal, and any on an element, but not those behind its hull of competing phases."]}}